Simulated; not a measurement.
{"formula": "ThCoSn", "space_group": "P-62m", "property": "surface energy and work function", "of": {"face": "(1 0 -1 0)", "terminations": ["Sn, with Co at 0.54 Å beneath it as cut", "ThCoSn, with Sn at 1.57 Å beneath it as cut"]}, "method": {"name": "r²SCAN on a slab", "program": "dft", "known_error": "In our r²SCAN tests, work functions were 0.2 eV too low on average and up to 0.7 (37 faces of 16 crystals), and five elements' mean surface energies within 21% of measurement; compounds' are untested."}, "notes": ["The slab has no spin, so any moment that Co would take up at the face is left out.", "The surface stress is rough: in our test on one face of a metal, it went from 0.8 to 1.9 N/m with the mesh and the thickness.", "The cut breaks 13.4 Th–Sn (3.34 Å), 10.1 Co–Sn (2.72 to 2.81 Å), 10.1 Th–Co (3.00 to 3.04 Å), 6.7 Sn–Sn (3.15 Å) and 6.7 Th–Th (3.83 Å) bonds per nm², for the two new faces together.", "The slab's two sides differ, so its energy and stress are their means, and any pair of numbers is in the order of the terminations.", "The slab is bare and stoichiometric. A learned potential (PET-OMat) chose its cut and starting positions, from which r²SCAN relaxed it, with its middle held. A reconstruction may have been missed, and no other thickness was tried.", "The values leave out spin–orbit coupling."], "values": {"mean_surface_energy_J_per_m2": 1.31, "work_function_eV": [4.42, 3.62], "mean_tensile_surface_stress_averaged_over_directions_N_per_m": 1.3, "outer_atoms_move_out_from_slab_middle_A": [{"Sn": 0.14}, {"Th": -0.15, "Co": -0.5, "Sn": 0.18}]}, "structure": {"cell": {"a": 7.339, "c": 4.053}, "sites": [["Th", "3f", 0.4142, 0, 0], ["Co", "1a", 0, 0, 0], ["Co", "2d", "1/3", "2/3", 0.5], ["Sn", "3g", 0.7523, 0, 0.5]], "relaxed_in": "r²SCAN", "starting_structure": "a calculated one from the Materials Project", "slab": {"atoms": 18, "thickness_A": 12.7, "surface_cell": {"a": 4.05, "b": 7.34, "gamma": 90.0}}}, "ground_state": {"method": "r²SCAN", "program": "dft", "energy_above_hull_meV_per_atom": 0, "magnetic_order": "none"}, "notes_on_the_results": {"notes": ["Another cut of this face gives 1.32 J/m²."]}, "run_times": {"this_property": ["The learned potential PET-OMat, first guess at the structure, which DFT may not use (9 atoms): 9 s on 4 vCPUs (Intel Xeon).", "The learned potential PET-OMat, screening and relaxations of candidate slabs, 3 runs (at most 112 atoms): from 26 s (1 face) to 3.4 min (11 faces) on 16 vCPUs (AMD EPYC), summing to 4.5 min.", "r²SCAN relaxation in a fixed cell, 4 runs (cell with vacuum): from 26 s (18 atoms, 45 k-points, 6 steps) to 92 s (36 atoms, 25 k-points, 5 steps) on 16 vCPUs, summing to 4.1 min.", "r²SCAN single point, 5 runs: from 20 s (27 atoms, 64 k-points, cell with vacuum) to 1.9 min (36 atoms, 56 k-points, cell with vacuum) on 16 vCPUs (AMD EPYC), summing to 5.8 min.", "r²SCAN single point, 3 runs (9 atoms): from 42 s (1,024 k-points) to 2.4 min (1,232 k-points) on 4 vCPUs (Intel Xeon), summing to 5.3 min.", "Together these used 4.2 vCPU-hours.", "These runs were for 4 cuts of its faces together."]}}